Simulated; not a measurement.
{"formula": "Sr3Au8", "space_group": "Immm", "property": "plasma frequency and Fermi velocity", "method": {"name": "r²SCAN", "program": "The DFT code and BoltzTraP2 26.3.1", "known_error": "In our tests on 28 metals, its plasma frequencies missed the measured ones by 13% in the median and were mostly too high, most of all in the magnets Fe and FeSn, at 1.7 and 2.6 times the measured."}, "notes": ["BoltzTraP2 interpolated the bands from 972 irreducible k-points. The sums over the Fermi surface are at 300 K, without spin–orbit coupling. The plasma frequency is Drude's, unscreened. All electrons are taken to have one mean free path λ, which isn't calculated. Correlations that make electrons heavier are left out."], "values": {"plasma_frequency_eV": 3.95, "rms_fermi_velocity_1e5_m_per_s": 6.85, "resistivity_times_mean_free_path_1e-16_ohm_m2": 24.1, "lowest_plasma_frequency_eV": 3.11, "highest_plasma_frequency_eV": 4.47, "resistivity_times_mean_free_path_along_best_axis_1e-16_ohm_m2": 19.9, "resistivity_times_mean_free_path_along_worst_axis_1e-16_ohm_m2": 37.9}, "structure": {"cell": {"a": 3.984, "b": 4.59, "c": 29.176}, "sites": [["Sr", "2a", 0, 0, 0], ["Sr", "4j", 0.5, 0, 0.354], ["Au", "4i", 0, 0, 0.2572], ["Au", "4i", 0, 0, 0.4531], ["Au", "4j", 0.5, 0, 0.0966], ["Au", "4j", 0.5, 0, 0.1887]], "relaxed_in": "r²SCAN", "starting_structure": "a calculated one from the Alexandria database"}, "ground_state": {"method": "r²SCAN", "program": "dft", "energy_above_hull_meV_per_atom": 32, "magnetic_order": "none"}, "notes_on_the_results": {"notes": ["The plasma frequency is 4.47 eV along b, 4.14 along c and 3.11 along a, with a root mean square of 3.95. On their own k-mesh, these sums have 0.31 states per eV and atom at the Fermi level.", "The resistivity times λ is 19.9 × 10⁻¹⁶ Ω m² along b, 20.8 along c and 37.9 along a, with a harmonic mean of 24.1."]}, "run_times": {"this_property": ["r²SCAN single point with band energies, 8 runs (11 atoms, 200 k-points): from 14 s (bands at 67 k-points) to 28 s (bands at 486 k-points) on 16 vCPUs (AMD EPYC), summing to 3.2 min.", "BoltzTraP2, band interpolation and Boltzmann transport, 4 runs (11 atoms, 5 bands): from 6 s (141 irreducible k-points) to 13 s (972 irreducible k-points) on 4 vCPUs (AMD EPYC), summing to 36 s.", "Together these used 53 vCPU-minutes."]}}